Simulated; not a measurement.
{"formula": "Co2Ni3", "space_group": "I4/mmm", "property": "optical response and colour of a metal", "method": {"name": "r²SCAN", "program": "dft", "known_error": "In our tests on 21 metals, its reflectance near 633 nm missed the measured one by 4 percentage points in the median, but by 19 to 28 in copper, TiN and AuAl₂, and in an earlier test by 38 in VN."}, "notes": ["The spectrum is that of independent particles, without local fields or spin–orbit coupling. The free electrons' damping isn't calculated, but taken as 0.1 eV. The transitions between bands are smeared by 0.1 eV, and their lifetimes, which would smooth peaks and dips, are left out.", "A reflectance is a flat surface's at normal incidence, and the colour is that of its mirror reflection in daylight. They and ε are means over polarisations. The film is free-standing and has that mean ε, and the sunlight is AM1.5G. The sphere is far smaller than the wavelength, and a value for a range is a mean over photon energy.", "These are the figures of the magnetic order that is given, and can change much with that order. The plasma energy and colour can be far off if the moments are false.", "The lowest plasmon is taken as the first energy at which ε₁ rises through zero with an ε₂ under 2, or under 5 if that zero is sharp. The strongest peak of energy loss can lie far higher. Over 8 eV ε₁ often grazes zero, so the plasmon can be many eV wide, and another zero could have counted. Its energy hasn't been tested against measurement.", "The remaining notes are on the crystal's structure and ground state.", "r²SCAN puts the magnetic metals Cr, Fe and Co too low in energy beside many of their compounds, so one that has been made can seem unstable, most of all where that element is among its competing phases.", "r²SCAN can give a metal moments that are too large, or that the real one lacks, and can choose the wrong order."], "values": {"unscreened_plasma_energy_of_free_electrons_eV": 7.05, "least_unscreened_plasma_energy_over_polarisations_eV": 6.57, "polarisation_of_plasmon_and_onset": "none, as they are those of the mean ε", "lowest_plasmon_eV": 11.68, "interband_onset_eV": null, "reflectance_percent": {"450 nm": 66, "550 nm": 64, "633 nm": 65, "650 nm": 65}, "permittivity_at_633_nm": {"ε1": -9.4, "ε2": 24}, "interband_ε2": {"0.5 eV": 68, "0.75 eV": 44, "1 eV": 34, "1.25 eV": 27, "1.5 eV": 26, "2 eV": 23, "3 eV": 13, "5 eV": 4.0}, "plasmonic_quality_−ε1/ε2_at_633_nm": 0.4, "colour_CIELAB": {"L*": 84, "a*": 1, "b*": -1, "C*": 1}, "sunlight_absorbed_by_an_opaque_piece_percent": 28, "daylight_through_a_10_nm_film_percent": 18, "width_of_hyperbolic_range_eV": 0.0, "absorption_of_a_small_sphere_in_water_um2_per_um3": {"400 to 700 nm": 12, "700 to 1350 nm": 3.7}, "mean_interband_ε2_from_800_to_2500_nm": 37}, "structure": {"cell": {"a": 2.442, "c": 17.765}, "sites": [["Co", "4e", 0, 0, 0.3991], ["Ni", "2a", 0, 0, 0], ["Ni", "4e", 0, 0, 0.2]], "relaxed_in": "r²SCAN", "starting_structure": "a calculated one from the Alexandria database"}, "ground_state": {"method": "r²SCAN", "program": "dft", "energy_above_hull_meV_per_atom": 8, "magnetic_order": "ferromagnetic"}, "notes_on_the_results": {"notes": ["The free electrons' plasma energy is 7.05 eV (7.3 across c and 6.6 along c). The mean ε₁ first rises through zero at 6.07 eV, but with an ε₂ of 4.2 that is too damped to count as a plasmon. With such a loss a zero counts only if its width is under a fifth of its energy, and this one's width is 2.34 eV. The lowest zero that is sharp, or has little loss, is the plasmon at 11.68 eV.", "Up to 8 eV, the mean ε₂ of the transitions between bands has a local peak of 6.3 at 6.6 eV. It is already over 1 at 0.3 eV, the lowest energy that is looked at, so no onset is given. A clear window, in which it stays under 1 just above the plasmon, is looked for only where the plasmon lies under 5 eV.", "The absorption of a small sphere of it in water has no strong, clear peak between 0.5 and 5 eV, but rises to 129 μm² per μm³ by 5 eV. The sphere's plasmon needs ε₁ near −3.5 and a small ε₂.", "From 6.42 eV to 6.56 eV, ε₁ is negative for one polarisation and positive for another, and that is the widest of several such stretches. But to count as hyperbolic it has to be larger in size than ε₂ in both, and no such range is 0.05 eV wide. Within that stretch it comes nearest at 6.46 eV, where ε is −0.39 + 6.6i across c and 0.29 + 5.6i along c."]}, "run_times": {"this_property": ["r²SCAN single point with independent-particle optics (5 atoms, 1,600 k-points, 44 empty bands, spin-polarised): 8.0 min on 4 vCPUs (AMD EPYC)."]}}